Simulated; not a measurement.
{"formula": "Y2IrO6", "space_group": "P4_2/mnm", "property": "magnetocrystalline anisotropy and orbital moments", "method": {"name": "r²SCAN with spin–orbit coupling, in the projected form, by second variation", "program": "dft", "known_error": "Our tests hardly cover such a crystal, and so don't give its error. r²SCAN has no unique form for spins that can tilt. On 60 random magnets with small cells, in the DFT code but with older PAW data and coarser k-meshes, the spin–orbit part in its multicollinear form, which we trust less, differed from the projected form's by a median of 21%, and had the other sign for 6. In the projected form, second variation came within 10% of self-consistent runs for 56 of the 58 of those that had both."}, "notes": ["With so heavy an element, second variation can be a third off a self-consistent result.", "With 4d and 5d ions we have set three insulators against measurements, whose sizes are uncertain by a factor of two or three. For SrRu₂O₆ and NaOsO₃ r²SCAN gave the measured easy axis, but a smaller size, by up to about five times, or fifteen with canting left out. For (NH₄)₂ReF₆, with rubidium standing in for its ammonium, it gave about twice the size that a powder's susceptibility suggests, and the other sign.", "The anisotropy is for 0 K, and includes the dipolar energy. We haven't tested the orbital moments against measurements.", "An element's sites are numbered as they come in the structure.", "The remaining notes are on the crystal's structure and ground state.", "With spin–orbit coupling a gap in r²SCAN is usually too narrow, so it needn't be nearer the real one than the gap without.", "The magnetic orders were compared without spin–orbit coupling, which is strong on Ir, and can change which is lowest.", "r²SCAN can choose the wrong magnetic order, or give one to a crystal that really has none."], "caution": "The crystal's structure or ground state is in some doubt; see the notes after the results.", "values": {"anisotropy_constant_MJ_per_m3": -4.97, "anisotropy_energy_meV_per_magnetic_atom": -3.8, "easy_plane_at_right_angles_to": "c", "direction_is_clear_of_the_known_error": null, "orbital_moments_μB": {"spins along c": {"Ir": -0.011, "O1": 0.028, "O2": 0.005}, "spins along [1 −1 0]": {"Ir": -0.033, "O1": 0.001, "O2": 0.013}}}, "structure": {"cell": {"a": 4.944, "c": 9.927}, "sites": [["Y", "4e", 0, 0, 0.3318], ["Ir", "2a", 0, 0, 0], ["O", "4f", 0.2755, 0.2755, 0], ["O", "8j", 0.3155, 0.3155, 0.3552]], "relaxed_in": "r²SCAN", "starting_structure": "a calculated one from the Alexandria database"}, "ground_state": {"method": "r²SCAN", "program": "dft", "energy_above_hull_meV_per_atom": 74, "magnetic_order": "antiferromagnetic"}, "notes_on_the_results": {"notes": ["In the calculated order, spins are opposed in all of the Ir–Ir pairs at 4.94 Å and in half at 6.07 Å. The real crystal's pattern can be another.", "These values may be far off, even in sign, since it is an insulator whose Ir has a d orbital of the minority spin that is 54% full.", "Spin–orbit coupling is added to the collinear state by second variation. In r²SCAN the spin moments within atomic spheres are Ir ±1.16, O1 ±0.18, O2 ±0.15 μB. Without spin–orbit coupling, and on a rough k-mesh, the gap is about 0.6 eV.", "The spins come out lying in the plane at right angles to c. Along c they cost 3.76 meV per magnetic atom more, so K = −4.97 MJ/m³. Within the plane, [1 −1 0] is easier than [110] by 0.53 meV per magnetic atom. The order has less symmetry than the crystal, and these directions are for one of its domains.", "In meV per magnetic atom, the energy along [1 −1 0] less that along c is made of −3.77 from spin–orbit coupling in second variation and +0.01 from the dipolar fields between the atoms (without a sample's shape). Half the change in each element's spin–orbit energy is Y −0.09, Ir −2.26, O +0.06. That splits what two elements cause together equally between them, and would add up to the first part if second order were exact. Here the shares add up to −2.29, which is far from it, so they are at best a rough guide to which element causes the anisotropy.", "Orbital moments are means over a site's atoms, projected on orthogonalised (Löwdin) atomic orbitals, in second variation, and positive where parallel to the atom's spin.", "The dipolar part is summed over the spin density of the run without spin–orbit coupling. It leaves out each atom's field on itself, taking an atom to be all the points that lie nearest to it.", "In its projected form, r²SCAN sees the spin density only along the direction that is being tested, so a tilt of the spins away from that direction has no exchange field.", "The finest k-mesh has 256 points, with a smearing of 0.05 eV. The directions are compared by their free energies at that smearing. The PAW data and the cutoff, of 627 eV, are the defaults of the DFT code.", "The remaining notes are on the crystal's structure and ground state.", "Another structure of this formula, one from Alexandria in space group P2_1/c, lies 36 meV per atom below the crystal.", "The ground state's band edges weren't searched for again with spin–orbit coupling, so its gap with that may be too wide.", "Without a U, the gap in r²SCAN of a compound with moments on an open d shell can be several times too narrow."]}, "run_times": {"this_property": ["r²SCAN single point (36 atoms, 32 k-points, spin-polarised): 70 s on 8 vCPUs (Intel Xeon).", "NumPy and SciPy, dipolar sum over the spin density: 51 s on 8 vCPUs (Intel Xeon).", "r²SCAN single point with force-theorem magnetic anisotropy, continued from the converged state, 2 runs (36 atoms, 32 k-points, spin-polarised): 5.3 min and 11 min (256-point k-mesh for the non-self-consistent bands) on 8 vCPUs (Intel Xeon).", "Together these used 2.4 vCPU-hours."]}}